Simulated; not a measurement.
{"formula": "Cu2Ga2Te3Se", "space_group": "C2", "property": "lattice thermal conductivity", "of": {"temperature_K": 300}, "method": {"name": "the phonons' Boltzmann equation with three-phonon, four-phonon and isotope scattering, and wave-like tunnelling between branches, on forces from r²SCAN+rVV10", "program": "The DFT code, phono3py 4.13 and FourPhonon 1.3, with our own scripts for the force constants", "known_error": "In our test of r²SCAN near 300 K on 44 crystals that are bonded in three dimensions, it lay typically 13% above single crystals' measured values and 50% above polycrystals', and one in ten was off by a factor of 2."}, "notes": ["Te and Se are ordered here on sites with like surroundings, over which a real sample may mix them at random. The conductivity is the ordered model's. Scattering by disorder is left out, so the disordered alloy's may be several times lower, above all where it mixes unlike masses.", "The conductivity is a mean over directions, for the perfect lattice as it is at 0 K, whether or not that survives to this temperature.", "The force constants were fitted to the forces in 178 randomly displaced supercells, with Born charges found by perturbation theory with r²SCAN.", "The strongest bonds set the cubic forces' share, which says little of a loosely held atom.", "The carriers' medians are weighted by the heat that each mode carries, and that of the free path needn't be the product of the other two. These medians follow whichever modes still carry the heat, so more scattering can raise them.", "Branches are counted from the lowest at each wavevector.", "The phonons' mesh has 1,210 wavevectors, and a listed mode's share of the heat is that of all its equivalent wavevectors together. The modes nearest Γ also stand for the longer waves that the mesh misses, so their shares, and those of the lowest frequencies, depend on the mesh.", "Tunnelling between branches is in the conductivity, and is left out of the shares of the heat and of the medians.", "The grains' walls are taken to scatter every phonon. The values by axis within one grain include tunnelling.", "An element's sites are numbered in the order in which the structure lists them.", "Wavevectors q are in the reciprocal axes of the conventional cell.", "The values leave out spin–orbit coupling.", "The remaining notes are on the crystal's structure and ground state.", "r²SCAN+rVV10 puts Cu's and Ag's filled d levels too high, so such a compound's gap is typically 0.6 to 1.1 eV too narrow, and can close.", "With spin–orbit coupling a gap in r²SCAN+rVV10 is usually too narrow, so it needn't be nearer the real one than the gap without."], "values": {"conductivity_W_per_m_K": 10, "conductivity_by_axis_W_per_m_K": {"a": 10, "b": 9.8, "c": 9.8}, "isotopically_pure_conductivity_W_per_m_K": 10, "conductivity_in_100_nm_grains_W_per_m_K": 4.4, "conductivity_by_axis_within_one_100_nm_grain_W_per_m_K": {"a": 4.3, "b": 4.4, "c": 4.4}, "frequency_below_which_heat_is_carried_in_100_nm_grains_cm-1": {"50%": 48, "90%": 97}, "percent_of_heat_by_the_lowest_three_branches_in_100_nm_grains": 60, "lattice_thermal_diffusivity_mm2_per_s": 6.4, "isochoric_heat_capacity_MJ_per_m3_K": 1.56, "heat_carriers": {"median_free_path_nm": 150, "median_speed_km_per_s": 2.1, "median_lifetime_ps": 68, "percent_of_heat_capacity_that_carries_half_the_heat": 0.8}, "frequency_below_which_heat_is_carried_cm-1": {"50%": 34, "90%": 75}, "percent_of_heat_by_frequency_cm-1": {"0 to 20": 21, "20 to 30": 19, "30 to 40": 19, "40 to 50": 18, "50 to 60": 6, "60 to 70": 5, "70 to 80": 5, "80 to 90": 2, "90 to 100": 2, "over 100": 4}, "percent_of_heat_by_branch": {"1": 30, "2": 28, "3": 23, "4": 2, "5": 3, "6": 4, "7 to 24": 11}, "modes_that_carry_the_most_heat": [{"branch": 3, "at": "q = (0, 0, 1/11)", "equivalent_wavevectors": 2, "frequency_cm-1": 23, "speed_km_per_s": 4.0, "lifetime_ps": 240, "percent_of_heat": 2.4}, {"branch": 3, "at": "q = (1/5, 0, 0)", "equivalent_wavevectors": 2, "frequency_cm-1": 21, "speed_km_per_s": 3.7, "lifetime_ps": 270, "percent_of_heat": 2.4}, {"branch": 3, "at": "q = (0, 1/11, 0)", "equivalent_wavevectors": 2, "frequency_cm-1": 19, "speed_km_per_s": 3.8, "lifetime_ps": 240, "percent_of_heat": 2.1}, {"branch": 3, "at": "q = (1/5, 1/11, 0)", "equivalent_wavevectors": 4, "frequency_cm-1": 32, "speed_km_per_s": 4.0, "lifetime_ps": 110, "percent_of_heat": 1.9}, {"branch": 3, "at": "q = (1/5, 0, −1/11)", "equivalent_wavevectors": 2, "frequency_cm-1": 25, "speed_km_per_s": 4.1, "lifetime_ps": 180, "percent_of_heat": 1.9}, {"branch": 3, "at": "q = (0, 1/11, 1/11)", "equivalent_wavevectors": 4, "frequency_cm-1": 33, "speed_km_per_s": 4.2, "lifetime_ps": 97, "percent_of_heat": 1.8}, {"branch": 1, "at": "q = (0, 1/11, 0)", "equivalent_wavevectors": 2, "frequency_cm-1": 13, "speed_km_per_s": 2.4, "lifetime_ps": 430, "percent_of_heat": 1.5}, {"branch": 3, "at": "q = (1/5, 1/11, −1/11)", "equivalent_wavevectors": 4, "frequency_cm-1": 34, "speed_km_per_s": 4.2, "lifetime_ps": 79, "percent_of_heat": 1.5}], "heat_capacity_weighted_anharmonic_linewidth_percent_of_frequency": 1.3, "cubic_forces_at_classical_thermal_displacements_percent_of_harmonic": 21, "four_phonon_percent_of_heat_carrying_phonons_scattering": 14, "tunnelling_percent_of_conductivity": 1}, "structure": {"cell": {"a": 13.085, "b": 5.904, "c": 5.892, "beta": 116.36}, "sites": [["Cu", "4c", 0.1189, 0, 0.8558], ["Ga", "4c", 0.1216, 0.4752, 0.3824], ["Te", "2a", 0, 0.7449, 0], ["Te", "4c", 0.2497, 0.736, 0.7633], ["Se", "2b", 0, 0.2322, 0.5]], "relaxed_in": "r²SCAN+rVV10", "starting_structure": "a calculated one from the Open Quantum Materials Database"}, "ground_state": {"method": "r²SCAN+rVV10", "program": "dft", "energy_above_hull_meV_per_atom": 12, "magnetic_order": "none"}, "notes_on_the_results": {"notes": ["The conductivity would be 17% higher without four-phonon scattering, and 1% lower in the relaxation-time approximation.", "Our own correction for the longest sound waves, which phono3py's mesh samples poorly, gives 13% of the conductivity.", "By the fitted force constants, the lowest optical mode at Γ is 58 cm⁻¹, with 44% of its kinetic energy on Te (28% on Te2 and 16% on Te1), 36% on Cu and 12% on Ga; and the lowest mode of the waves that double the cell, at q = (1/2, 1/2, 1/2), is 44 cm⁻¹, with 59% of its kinetic energy on Te (55% on Te2), 23% on Cu and 16% on Ga. A mode can be low because its atoms are heavy, so these shares needn't show which atom is held most loosely.", "A separate calculation of its harmonic spectrum, by frozen waves, found no imaginary mode at its own wavevectors."]}, "run_times": {"this_property": ["Drawing of randomly displaced supercells: 1 s on 4 vCPUs (Intel Xeon).", "r²SCAN+rVV10 single point, 70 runs: from 12 s (24 atoms, 9 k-points) to 2.4 min (40 atoms, 6 k-points) on 4 vCPUs, summing to 42 min.", "r²SCAN+rVV10 single point, 112 runs: from 10 s (40 atoms, 6 k-points) to 36 s (40 atoms, 12 k-points) on 16 vCPUs, summing to 31 min.", "r²SCAN DFPT permittivity and Born charges with their ground state (8 atoms, 200 k-points, further k-points of its own for the field's response): 2.8 min on 16 vCPUs (AMD EPYC).", "phono3py and FourPhonon, phonon Boltzmann transport with three-phonon scattering and randomly sampled four-phonon processes, after a fit of force constants to given forces (8 atoms, 1,210 three-phonon q-points): 6.3 min on 16 vCPUs (AMD EPYC).", "Together these used 14 vCPU-hours."]}}